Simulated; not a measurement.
{"material": "amorphous SiO₂/largely crystalline HfO₂ with an oxide layer of 75% Dy and 25% Zr", "family": "dipole layers between amorphous silica and largely crystalline hafnia", "design": {"dopant": "Dy", "codopant": "Zr", "share": 25}, "added_cations_1e14_per_cm2": {"Dy": 5.44, "Zr": 1.81}, "method": "Learned potentials made this structure. NEP89 quenched the two films, and PET-MAD relaxed them, and then, with every mass set to 25 u, melted the middle of the stack at 5000 K, held it at 3200 K for 4.5 ps, cooled it to 1400 K in 9 ps and then to 100 K, and relaxed it. r²SCAN in our DFT code at 500 eV (PAW, Γ point, dipole correction) then relaxed it for up to 12 steps, towards 0.12 eV/Å. Atoms tagged 0 stayed where the potentials put them, and those tagged 2 moved as one body. The undoped stacks' and crystalline oxides' values were calculated beforehand in our DFT code, with the same PAW files. A threshold shift is the vacuum step of a blank, which is the same stack with a layer of HfO₂, less this stack's. The learned potential is poor for open 4f shells, so it melted Y in place of Dy, and only the DFT relaxation tells the two apart. There Dy is trivalent, with its 4f electrons held in the core, so their levels are left out of the gap.", "check_against_measurements": "This method missed its check: for six elements, differences between mean shifts were 0.32 V off, where 0.25 was allowed and predicting no change gives 0.44. That supports a large change's direction, and not its size. The other quantities are unchecked. Measured with Dy alone, in other stacks: about −0.25 V from a 1 nm cap, of which an unknown share reached the interface (Van Elshocht et al., Journal of Vacuum Science and Technology B 27, 209, 2009). No measured shift was compared for Zr.", "limits": "There is no silicon channel, gate metal or fixed charge, and the layer was put at the interface by hand. The potentials have no explicit long-range electrostatics. PET-MAD's energies favour large dipoles more than r²SCAN's do, so it probably exaggerates differences between layers. The slab's free faces can set its gap. The melt's height is fixed by an assumed volume for each oxide, which the added thickness mostly repeats.", "note": "This is one small glass. Its step scatters from glass to glass by 0.6 to 1.2 V, depending on the layer, so only the mean of many is a prediction. A state's shares are as our DFT code divides it among the atoms, and another division would give other shares.", "caution": "Some of these results are doubtful; see the notes after them.", "zero_of_the_shifts": "The blank only adds HfO₂ to HfO₂, which should shift nothing, yet its vacuum step lies 0.26 ± 0.05 V from that of the stack with no layer, for an unknown cause. So the zero of these shifts is unsure by about that much, and those from the blank were mostly more negative than the measured ones.", "threshold_shift_of_all_cells_V": {"mean": -0.361, "standard_error": 0.074, "cells": 127, "mean_from_the_stack_with_no_layer": -0.1}, "r2SCAN": {"vacuum_step_hafnia_less_silica_eV": -0.266, "slab_gap_eV": 4.221, "highest_filled_state_shares": {"Si": 0.0, "O": 0.95, "Hf": 0.04, "Dy": 0.0, "Zr": 0.0}, "lowest_empty_state_shares": {"Si": 0.22, "O": 0.71, "Hf": 0.01, "Dy": 0.04, "Zr": 0.02}, "threshold_shift_V": -1.529, "largest_force_left_eV_per_angstrom": 0.736, "dopants": {"Dy": {"effective_coordination_number": 5.37, "oxygen_bond_angstrom": 2.262, "share_of_its_oxygens_on_Si": 0.16, "share_of_its_oxygens_on_Hf": 0.72}, "Zr": {"effective_coordination_number": 4.7, "oxygen_bond_angstrom": 2.031, "share_of_its_oxygens_on_Si": 0.33, "share_of_its_oxygens_on_Hf": 0.33}}, "Si_O_Si_bridges": 46, "oxygens_on_one_Si": 4, "O_O_bonds": 0}, "structure_from_the_learned_potentials": {"cell_angstrom": [10.5, 10.5, 29.0], "elements": "Si O O Si O O Si O O O O O O O O O O O Si Si O Si O O O O Si Si O O Si O O Si Si O Si O Si Si O O O O Si Si O O O O O O O Si Si O O O Si Si Si O O Si O O O Si O O O Si O O O O Hf O O O O Hf O O O O Hf O O O O O O Hf O Hf O O Hf O O O O Hf Hf Hf Hf Hf O Hf Hf Hf Hf O Hf Hf Hf O Hf O O O O Hf O Hf O O O O O O O O O O Hf O O Hf O Hf O O Dy O Zr Zr O Dy O Dy O Dy O O O O O O Dy Dy O O O", "tags": "001001101000110110010000100110111011001001111000011011011100100101110101111211211112112222121222212212221121211121221122111221112212122211222112111111111111111111111", "positions_angstrom": [[9.808, 4.388, 5.943], [6.827, 3.411, 7.736], [9.916, 6.134, 11.727], [0.954, 9.727, 6.39], [6.502, 7.398, 5.394], [4.796, 6.695, 9.906], [2.978, 4.491, 9.097], [2.878, 5.903, 8.299], [8.658, 7.419, 9.735], [0.759, 0.532, 5.404], [5.803, 4.938, 5.946], [9.678, 7.114, 7.398], [4.771, 5.717, 12.586], [4.359, 0.517, 11.481], [9.866, 4.404, 7.557], [2.985, 8.366, 9.087], [0.35, 3.717, 12.47], [4.779, 7.23, 7.231], [6.358, 0.833, 6.378], [8.499, 0.451, 11.042], [8.28, 4.0, 5.548], [10.03, 7.358, 5.835], [0.396, 3.266, 5.45], [7.738, 0.859, 7.277], [6.562, 4.044, 10.239], [0.888, 8.255, 5.709], [6.811, 3.658, 6.14], [10.105, 6.958, 10.341], [2.246, 9.867, 11.205], [4.859, 0.7, 7.094], [0.141, 4.482, 8.942], [2.923, 7.39, 11.535], [8.368, 2.076, 11.14], [3.263, 0.778, 7.528], [5.822, 3.265, 9.002], [3.16, 4.829, 10.68], [3.914, 7.117, 8.574], [10.159, 9.804, 7.412], [5.8, 1.114, 11.102], [6.037, 6.415, 6.589], [4.265, 3.652, 8.555], [2.363, 3.208, 14.038], [5.74, 1.741, 9.594], [1.575, 3.719, 8.886], [4.032, 6.09, 11.258], [0.844, 1.93, 6.255], [7.196, 6.24, 7.748], [6.655, 10.052, 5.397], [10.175, 5.834, 5.268], [2.17, 2.02, 11.467], [0.455, 6.017, 9.346], [2.39, 1.992, 6.818], [0.568, 8.232, 10.494], [2.927, 0.794, 10.754], [7.415, 8.677, 5.791], [9.265, 10.282, 12.282], [9.693, 4.006, 10.156], [3.069, 0.91, 9.156], [9.21, 0.554, 7.924], [8.287, 7.394, 8.166], [1.465, 2.585, 12.852], [6.299, 2.237, 5.533], [8.869, 8.301, 5.147], [2.156, 8.41, 10.476], [10.222, 1.77, 7.455], [8.19, 4.291, 12.33], [6.92, 10.458, 11.122], [7.288, 3.249, 11.484], [7.6, 8.695, 7.434], [9.08, 0.258, 9.521], [2.43, 9.941, 7.058], [9.693, 4.512, 11.714], [2.662, 2.824, 19.71], [7.857, 0.46, 18.21], [6.292, 5.522, 20.245], [6.281, 9.107, 23.842], [6.231, 3.946, 17.84], [5.011, 7.945, 18.068], [2.783, 9.11, 23.844], [8.204, 3.153, 17.888], [9.755, 5.859, 19.904], [4.736, 8.21, 16.048], [4.395, 2.724, 17.893], [4.527, 6.705, 21.839], [1.288, 5.673, 18.165], [2.921, 8.039, 19.824], [4.526, 2.707, 23.416], [9.779, 6.668, 23.8], [1.029, 9.429, 22.03], [2.779, 3.855, 23.853], [4.398, 9.766, 14.738], [6.277, 1.414, 23.786], [4.457, 0.108, 18.232], [2.78, 0.044, 22.31], [1.022, 1.459, 21.831], [6.281, 0.045, 22.314], [4.525, 1.454, 21.83], [0.666, 8.403, 18.579], [9.78, 0.049, 22.316], [9.781, 9.112, 23.848], [7.689, 5.602, 18.02], [4.53, 9.427, 22.024], [8.03, 1.458, 21.834], [4.531, 7.961, 23.42], [0.946, 1.698, 19.741], [8.12, 1.821, 19.634], [1.027, 2.707, 23.42], [2.888, 4.27, 18.228], [6.274, 3.856, 23.843], [1.207, 6.876, 19.747], [7.818, 6.76, 19.725], [9.752, 4.488, 18.055], [8.032, 7.961, 23.421], [8.134, 8.232, 18.273], [6.278, 5.295, 22.319], [2.778, 5.296, 22.326], [4.638, 6.779, 19.705], [1.144, 0.473, 18.162], [1.03, 7.963, 23.425], [9.777, 1.416, 23.791], [4.66, 5.292, 18.259], [9.9, 3.016, 19.723], [6.306, 8.068, 20.13], [9.779, 5.298, 22.327], [8.033, 6.707, 21.838], [2.548, 9.53, 18.489], [9.758, 0.423, 20.156], [6.264, 2.774, 19.572], [8.03, 4.181, 22.033], [8.033, 9.43, 22.028], [2.843, 5.515, 20.148], [2.78, 6.668, 23.797], [6.193, 0.318, 20.204], [2.775, 1.414, 23.781], [1.028, 4.182, 22.038], [6.282, 6.665, 23.791], [6.374, 9.493, 18.604], [9.202, 8.834, 15.598], [4.525, 4.178, 22.028], [8.028, 2.709, 23.42], [9.777, 3.858, 23.853], [4.472, 1.614, 19.667], [0.874, 3.227, 17.439], [1.025, 6.71, 21.843], [4.955, 1.079, 16.156], [6.088, 2.353, 12.161], [10.098, 10.049, 14.189], [1.318, 2.115, 15.717], [3.395, 7.089, 14.697], [3.036, 8.836, 13.442], [2.759, 0.302, 20.218], [4.538, 5.078, 14.744], [10.269, 0.755, 15.852], [1.562, 6.66, 16.1], [0.769, 1.339, 13.639], [9.856, 5.742, 16.389], [1.058, 8.792, 14.11], [5.983, 6.662, 15.567], [6.198, 9.61, 16.531], [2.864, 4.88, 16.234], [9.698, 9.913, 17.626], [8.057, 7.083, 16.315], [5.806, 3.461, 15.928], [2.862, 1.147, 16.035], [2.761, 8.405, 16.829]]}, "structure_after_r2SCAN": {"cell_angstrom": [10.5, 10.5, 29.0], "elements": "Si O O Si O O Si O O O O O O O O O O O Si Si O Si O O O O Si Si O O Si O O Si Si O Si O Si Si O O O O Si Si O O O O O O O Si Si O O O Si Si Si O O Si O O O Si O O O Si O O O O Hf O O O O Hf O O O O Hf O O O O O O Hf O Hf O O Hf O O O O Hf Hf Hf Hf Hf O Hf Hf Hf Hf O Hf Hf Hf O Hf O O O O Hf O Hf O O O O O O O O O O Hf O O Hf O Hf O O Dy O Zr Zr O Dy O Dy O Dy O O O O O O Dy Dy O O O", "tags": "001001101000110110010000100110111011001001111000011011011100100101110101111211211112112222121222212212221121211121221122111221112212122211222112111111111111111111111", "positions_angstrom": [[9.808, 4.388, 5.943], [6.827, 3.411, 7.736], [10.058, 6.005, 11.728], [0.954, 9.727, 6.39], [6.502, 7.398, 5.394], [4.827, 6.778, 9.883], [2.999, 4.517, 9.132], [2.878, 5.903, 8.299], [8.683, 7.352, 9.743], [0.759, 0.532, 5.404], [5.803, 4.938, 5.946], [9.678, 7.114, 7.398], [4.893, 5.89, 12.5], [4.336, 0.495, 11.484], [9.866, 4.404, 7.557], [2.944, 8.357, 9.051], [0.246, 3.363, 12.475], [4.779, 7.23, 7.231], [6.358, 0.833, 6.378], [8.464, 0.553, 10.978], [8.28, 4.0, 5.548], [10.03, 7.358, 5.835], [0.396, 3.266, 5.45], [7.738, 0.859, 7.277], [6.484, 4.12, 10.225], [0.888, 8.255, 5.709], [6.811, 3.658, 6.14], [10.141, 6.899, 10.36], [2.143, 10.028, 10.995], [4.859, 0.7, 7.094], [0.179, 4.473, 8.923], [2.987, 7.584, 11.543], [8.233, 2.156, 10.942], [3.263, 0.778, 7.528], [5.81, 3.272, 8.998], [3.169, 4.976, 10.69], [3.914, 7.117, 8.574], [10.159, 9.804, 7.412], [5.783, 1.139, 11.138], [6.037, 6.415, 6.589], [4.265, 3.652, 8.555], [2.265, 3.39, 14.03], [5.715, 1.764, 9.626], [1.614, 3.726, 8.871], [4.036, 6.266, 11.252], [0.844, 1.93, 6.255], [7.196, 6.24, 7.748], [6.655, 10.052, 5.397], [10.175, 5.834, 5.268], [2.39, 2.288, 11.305], [0.471, 6.012, 9.308], [2.39, 1.992, 6.818], [0.57, 8.196, 10.538], [2.953, 0.92, 10.686], [7.415, 8.677, 5.791], [9.358, 10.552, 12.193], [9.771, 3.952, 10.141], [3.141, 0.989, 9.113], [9.21, 0.554, 7.924], [8.287, 7.394, 8.166], [1.662, 2.567, 12.787], [6.299, 2.237, 5.533], [8.869, 8.301, 5.147], [2.145, 8.481, 10.459], [10.222, 1.77, 7.455], [8.207, 4.286, 12.281], [6.918, 10.49, 11.164], [7.222, 3.323, 11.448], [7.6, 8.695, 7.434], [9.063, 0.247, 9.5], [2.43, 9.941, 7.058], [9.75, 4.387, 11.712], [2.938, 3.851, 19.45], [8.078, 1.434, 17.869], [6.531, 6.526, 19.885], [6.535, 10.154, 23.486], [6.507, 4.879, 17.557], [5.456, 8.814, 17.664], [3.037, 10.156, 23.488], [8.497, 4.089, 17.605], [10.028, 6.904, 19.571], [5.058, 9.131, 15.688], [4.599, 3.649, 17.564], [4.781, 7.751, 21.484], [1.554, 6.662, 17.854], [3.24, 9.088, 19.298], [4.78, 3.753, 23.06], [10.033, 7.715, 23.445], [1.283, 10.475, 21.675], [3.033, 4.901, 23.498], [4.616, 10.675, 14.405], [6.531, 2.46, 23.431], [4.795, 1.011, 17.974], [3.034, 1.09, 21.955], [1.276, 2.505, 21.475], [6.535, 1.091, 21.958], [4.779, 2.5, 21.475], [0.943, 9.457, 18.207], [10.035, 1.095, 21.961], [10.035, 10.158, 23.493], [7.999, 6.506, 17.765], [4.784, 10.473, 21.669], [8.284, 2.504, 21.479], [4.785, 9.007, 23.065], [1.182, 2.77, 19.402], [8.355, 2.784, 19.32], [1.281, 3.753, 23.065], [3.157, 5.248, 17.936], [6.528, 4.902, 23.488], [1.524, 7.946, 19.382], [8.057, 7.766, 19.421], [9.983, 5.487, 17.857], [8.286, 9.007, 23.066], [8.393, 9.174, 17.971], [6.532, 6.341, 21.964], [3.032, 6.342, 21.971], [4.897, 7.794, 19.328], [1.202, 1.547, 17.767], [1.284, 9.009, 23.07], [10.031, 2.462, 23.436], [4.932, 6.247, 17.867], [10.111, 4.054, 19.512], [6.543, 9.086, 19.832], [10.033, 6.345, 21.972], [8.287, 7.753, 21.483], [2.77, 10.637, 17.958], [10.0, 1.433, 19.798], [6.492, 3.761, 19.256], [8.284, 5.227, 21.678], [8.288, 10.476, 21.673], [3.128, 6.566, 19.796], [3.034, 7.714, 23.441], [6.499, 1.34, 19.874], [3.029, 2.46, 23.426], [1.283, 5.228, 21.683], [6.537, 7.711, 23.436], [6.633, 10.47, 18.288], [9.428, 9.622, 15.463], [4.779, 5.224, 21.673], [8.282, 3.755, 23.065], [10.031, 4.904, 23.497], [4.712, 2.578, 19.337], [1.174, 4.123, 17.349], [1.279, 7.756, 21.487], [5.222, 1.92, 15.835], [6.062, 2.404, 12.171], [10.37, 10.471, 13.972], [1.542, 2.681, 15.88], [3.788, 7.955, 14.404], [3.117, 9.696, 13.282], [2.939, 1.32, 19.782], [4.916, 5.976, 14.663], [10.477, 1.532, 15.383], [1.819, 7.522, 15.727], [1.564, 1.023, 13.27], [10.126, 6.572, 16.1], [1.204, 9.023, 14.09], [6.337, 7.588, 15.213], [6.455, 10.616, 16.18], [3.08, 5.694, 15.894], [9.859, 10.824, 17.348], [8.331, 7.878, 16.047], [6.138, 4.336, 15.68], [3.112, 1.622, 16.161], [3.092, 9.267, 16.487]]}, "notes_on_the_results": {"known_limit": "Where our DFT code holds a lanthanide's 4f shell in the core, it uses pslibrary's PAW files with an added f projector. That projector was set by agreement with VASP, so a repeat in VASP isn't wholly independent. "}, "run_times": ["melt and quench of 2 cells with the learned potential PET-MAD, 64 runs (165 atoms): 3,005 to 5,240 s each on 4 vCPUs (AMD EPYC).", "r²SCAN relaxation in our DFT code, 128 runs (165 atoms): 149 to 958 s each on 16 vCPUs (AMD EPYC, Intel Xeon).", "HSE06 single point in our DFT code, 4 runs (165 atoms): 611 to 1,019 s each on 16 vCPUs (AMD EPYC, Intel Xeon)."]}